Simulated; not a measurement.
{"formula": "Li3CrF6", "space_group": "Pna2_1", "property": "refractive index and optical absorption", "method": {"name": "r²SCAN+U by independent particles, moved to HSE06's gap, without excitons, local fields, phonons or spin–orbit coupling", "program": "dft", "known_error": "We have no test on magnets, and in our tests on 54 other crystals with direct gaps over 1.2 eV, it missed the refractive index measured below the gap by 3% on average."}, "notes": ["In a magnet one shift for all transitions is crude, and those within an ion's own shell, which colour many such crystals, are missing.", "The onsets share the error of HSE06's gap. In our tests on 44 magnetic insulators of 3d metals, HSE06 missed the measured gap, mostly an edge of absorption, by 0.7 eV on average, and was usually too wide.", "Coordinates of k are in the reciprocal axes of the conventional cell.", "The remaining notes are on the crystal's structure and ground state.", "In our tests on five chlorides and bromides, the gap in r²SCAN with a U was up to 1.5 eV too narrow. We have tested no fluoride, whose gap may be several eV too narrow.", "r²SCAN+U can choose the wrong magnetic order, or give one to a crystal that really has none."], "caution": "The crystal's structure or ground state is in some doubt; see the notes after the results.", "structure": {"cell": {"a": 9.499, "b": 8.376, "c": 4.97}, "sites": [["Li", "4a", 0.1017, 0.0521, 0], ["Li", "4a", 0.1256, 0.6397, 0.4911], ["Li", "4a", 0.1491, 0.4492, 0.9968], ["Cr", "4a", 0.1286, 0.2606, 0.4975], ["F", "4a", 0.0101, 0.4167, 0.6733], ["F", "4a", 0.022, 0.2559, 0.1714], ["F", "4a", 0.0229, 0.0924, 0.6528], ["F", "4a", 0.23, 0.4398, 0.3513], ["F", "4a", 0.2397, 0.2666, 0.8167], ["F", "4a", 0.249, 0.1111, 0.3167]], "relaxed_in": "r²SCAN+U (U = 1 eV on Cr)", "starting_structure": "a calculated one from the Materials Cloud three-dimensional crystals database, as copied in the data set Massive Atomic Diversity"}, "values": {"refractive_index_at_long_wavelengths": 1.46, "electronic_permittivity": 2.14, "refractive_index_at_589_nm": 1.47, "refractive_index_at_589_nm_by_polarisation": {"along a": 1.46, "along b": 1.47, "along c": 1.48}, "birefringence_at_long_wavelengths": 0.02, "birefringence_at_589_nm": 0.021, "abbe_number": 79, "onset_of_direct_absorption_at_1_per_μm_eV": 6.27, "onset_above_band_gap_eV": 0.22, "onset_of_direct_absorption_at_10_per_μm_eV": 8.48, "direct_absorption_at_589_nm_per_μm": 0, "efficiency_of_an_ideal_solar_cell_0.5_μm_thick_by_direct_absorption_percent": 0.0}, "ground_state": {"method": "r²SCAN+U", "program": "dft", "energy_above_hull_meV_per_atom": 0, "magnetic_order": "antiferromagnetic", "kind_of_order_is_decided_in_this_method": false}, "notes_on_the_results": {"notes": ["Every transition is moved up by 1.78 eV, which makes the least direct gap 6.05 eV, as in HSE06. That is also its band gap.", "The transition across r²SCAN+U's least direct gap, at the zone-boundary point k = (0, 0.5, 0.5), is forbidden or nearly so: its Kane energy 2|p|²/m is under 0.01 eV. No transition at that point up to 3.0 eV higher has a mean Kane energy of 1 eV.", "Some polarisation reaches 1 per μm at 6.16 eV, and each has done so by 7.55 eV. But they don't all reach it at once until 8.33 eV. By axis, it is first reached at 7.55 eV along a, 6.97 eV along b and 6.16 eV along c.", "Up to 13 eV, the mean ε₂, smoothed, has peaks of 2.4 at 9.7 eV and 2.5 at 10.3 eV.", "The remaining notes are on the crystal's structure and ground state.", "The magnetic order is undecided, since the lowest states are too close to rank with confidence."]}, "run_times": {"this_property": ["HSE06 single point (40 atoms, 16 k-points, spin-polarised): 6.5 min on 16 vCPUs (AMD EPYC).", "r²SCAN+U single point with independent-particle optics, 2 runs (40 atoms, 108 k-points, spin-polarised): 3.2 min (1 k-point for the optics, 81 empty bands) and 31 min (117 empty bands) on 16 vCPUs.", "Together these used 11 vCPU-hours."]}}